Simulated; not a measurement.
{"formula": "Cu2ZnF6", "space_group": "Pnnm", "property": "altermagnetism and spin splitting", "method": {"name": "r²SCAN+U (U = 3 eV on Cu)", "program": "dft", "known_error": "Its classing of a given order agreed with a second analysis for all 137 antiferromagnets in our tests, so it is as sure as the calculated order and structure."}, "notes": ["In the calculated order, spins are opposed in all of the Cu–Cu pairs at 3.02 Å and in none at 3.80 Å. The real crystal's pattern can be another.", "The remaining notes are on the crystal's structure and ground state.", "In our tests on five chlorides and bromides, the gap in r²SCAN with a U was up to 1.5 eV too narrow. We have tested no fluoride, whose gap may be several eV too narrow.", "r²SCAN+U can choose the wrong magnetic order, or give one to a crystal that really has none."], "values": {"is_altermagnet": false, "largest_spin_moment_within_a_sphere_μB": 0.8, "best_other_order_less_best_altermagnet_meV_per_magnetic_atom": -5.7}, "structure": {"cell": {"a": 4.547, "b": 5.611, "c": 8.415}, "sites": [["Cu", "4e", 0, 0, 0.1792], ["Zn", "2c", 0, 0.5, 0], ["F", "4g", 0.1943, 0.1614, 0], ["F", "8h", 0.2471, 0.1463, 0.3321]], "relaxed_in": "r²SCAN+U (U = 3 eV on Cu)", "starting_structure": "a calculated one from the Alexandria database"}, "ground_state": {"method": "r²SCAN+U", "program": "dft", "energy_above_hull_meV_per_atom": 40, "magnetic_order": "antiferromagnetic"}, "notes_on_the_results": {"notes": ["It isn't an altermagnet, since an inversion takes one spin's atoms to the other's, which makes the two spins' bands the same at every k-point. Of the orders that were searched, the best altermagnet lies 5.7 meV per Cu higher. That compares the best order of each sort on the structure and k-points of the search's rougher runs, and so leaves out what each gains by relaxing."]}}